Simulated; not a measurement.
{"material": "amorphous Si₅₂La₂₉Zr₁₉ oxynitride with 35% N", "nominal_atomic_percent": {"La": 11.25, "N": 21.43, "O": 39.79, "Si": 20.17, "Zr": 7.37}, "how_its_cells_were_made": "The learned potential PET-MAD-S 1.6 cooled 6 melts of about 98 atoms (starting temperature 3700 to 4100 K) at 81 to 91 K/ps, with its pressure corrected to DFT's, to 45% of their starting temperature, and then to 300 K in a few ps. VASP, in r²SCAN+rVV10 without spin, then relaxed each glass's atoms and volume at 0 K. Springs kept the hot anions from pairing. So fast a quench leaves more disorder than a real glass has, and the composition may really crystallise or unmix.", "cell": "Number 4 of 6. One cell's values scatter about the glass's.", "atoms_in_the_cell": {"La": 11, "N": 21, "O": 39, "Si": 20, "Zr": 7}, "structure": {"method": "A learned potential's quench, last relaxed in r²SCAN+rVV10 by our DFT code.", "cubic_cell_side_angstrom": 11.023, "positions_angstrom": {"La": [[1.02, 10.99, 7.65], [5.96, 4.24, 10.81], [1.5, 5.48, 4.25], [7.45, 7.79, 8.22], [7.19, 2.14, 4.67], [10.2, 10.9, 2.54], [7.17, 9.43, 0.42], [3.58, 3.08, 7.43], [2.92, 10.01, 1.52], [9.83, 3.81, 2.04], [4.68, 8.44, 4.59]], "N": [[2.65, 9.93, 4.01], [5.72, 10.8, 4.67], [7.44, 0.49, 2.58], [2.01, 1.95, 9.4], [4.7, 2.49, 9.55], [10.29, 4.57, 8.35], [1.98, 5.52, 8.38], [0.94, 2.13, 1.2], [7.8, 5.71, 7.08], [1.3, 8.72, 6.09], [7.22, 3.33, 8.63], [9.04, 0.56, 0.57], [5.41, 4.41, 6.66], [1.63, 7.37, 10.59], [0.09, 6.35, 6.43], [3.76, 8.22, 8.89], [0.92, 4.42, 10.68], [5.74, 1.36, 6.98], [3.75, 6.66, 6.05], [10.34, 2.51, 10.03], [9.37, 8.71, 6.68]], "O": [[2.83, 1.22, 3.05], [9.42, 8.8, 1.31], [0.97, 0.77, 4.99], [10.59, 1.56, 7.04], [5.57, 4.89, 2.29], [1.21, 3.87, 6.41], [6.51, 0.73, 11.01], [6.8, 8.42, 5.98], [0.43, 8.42, 8.39], [4.29, 8.36, 0.49], [8.28, 9.71, 4.19], [8.94, 3.25, 6.05], [3.56, 5.84, 10.53], [10.74, 10.77, 9.6], [1.31, 3.16, 3.62], [7.67, 6.52, 2.21], [6.14, 9.08, 2.67], [6.14, 5.73, 9.1], [8.84, 8.5, 9.92], [8.74, 7.18, 4.58], [10.82, 6.01, 2.38], [11.02, 8.75, 3.66], [7.77, 4.52, 3.92], [5.34, 2.59, 3.56], [3.41, 0.95, 5.76], [10.42, 4.43, 4.41], [3.89, 4.59, 4.38], [2.34, 7.51, 3.66], [7.58, 2.92, 1.2], [4.43, 9.84, 6.85], [3.61, 10.99, 8.98], [5.88, 6.23, 4.42], [0.76, 9.87, 0.87], [3.58, 0.83, 0.48], [3.31, 3.58, 2.0], [6.04, 9.85, 9.05], [9.21, 4.95, 10.98], [8.52, 0.98, 8.92], [9.63, 1.9, 3.72]], "Si": [[10.89, 8.05, 6.85], [4.81, 5.48, 5.52], [8.3, 8.58, 5.41], [6.81, 10.31, 3.51], [1.49, 8.73, 4.37], [9.68, 0.9, 10.11], [2.08, 2.5, 2.34], [4.53, 3.83, 3.05], [1.01, 2.62, 10.59], [3.49, 1.36, 10.0], [1.91, 5.7, 10.12], [2.47, 0.49, 4.47], [6.8, 5.59, 3.19], [0.62, 5.04, 7.45], [4.95, 0.23, 6.06], [10.32, 4.35, 10.03], [6.64, 4.76, 7.83], [4.51, 9.69, 8.52], [7.58, 1.3, 1.11], [3.39, 7.54, 10.46]], "Zr": [[9.59, 7.42, 2.69], [2.51, 7.36, 7.45], [10.85, 2.55, 5.17], [9.18, 2.8, 8.0], [10.83, 8.8, 10.48], [6.39, 1.39, 8.9], [9.08, 5.41, 5.65]]}}, "density": {"method": "The volume that VASP's r²SCAN+rVV10 gave after the learned potential's quench.", "known_error": "It was 4% from the measured density (root mean square) in 45 oxide glasses and dense films.", "g_per_cm3": 4.52}, "thermal_conductivity": {"method": "Calculated by the harmonic theory of Allen and Feldman, in r²SCAN+rVV10 without spin, by our plane-wave PAW DFT code. That relaxed the cell's atoms again at its volume, to 0.003 eV/Å, and found its force constants by perturbation theory, at 500 eV and Γ. They were interpolated to 4×4×4 wavevectors, with the long-ranged forces of the Born charges. A mode's diffusivity sums its couplings to the others by the heat flux, and we gave that sum's delta function a Gaussian's standard deviation of 1.3 meV, which is four spacings of the lower half of the modes. The modes have Bose–Einstein statistics, and the structure is frozen at every temperature. Anharmonicity, the long free paths of sound waves, any electrons' heat and a film's interfaces are left out.", "known_error": "It usually reads low, and it failed its check on films. For about 55 bulk oxide glasses at room temperature, it gave a median 0.8 of the measured value, and 0.65 to 1.1 for eight in ten. About a quarter of those were measured as diffusivities, which we multiplied by our own heat capacities. For 19 oxide and nitride films the median was 0.8 too, but that range was 0.5 to 1.6, and it predicted the changes between one laboratory's films no better than assuming none. In–Zn and In–Ga–Zn oxides read 0.45 to 0.75, and no oxide of Hf or Zr could be checked. Other temperatures are nearly unchecked, and the cold values can be much lower still, as Si₃N₄'s was at 100 K.", "at_300_k_w_per_m_k": 0.725, "along_x_y_and_z_at_300_k_w_per_m_k": [0.716, 0.704, 0.755], "by_temperature_w_per_m_k": {"100 K": 0.363, "150 K": 0.501, "200 K": 0.601, "250 K": 0.672, "300 K": 0.725, "400 K": 0.794, "500 K": 0.835, "600 K": 0.861}}, "dielectric_response": {"method": "Perturbation theory in r²SCAN+rVV10 by our DFT code, on a shifted 2×2×2 mesh, with the ions' part from the harmonic modes at Γ. One soft mode can dominate that part in a cell.", "known_error": "These weren't themselves checked against measurements. In 356 oxide cells both constants were a median 2% above those of a method in VASP, whose static constant erred by about 25% against measured oxides. That one was 1.6 to 1.8 times too high for five of nine films with much La or Zr, and only 0.4 to 0.6 of the four highest measured constants, those of Nb₂O₅, SrTa₂O₆, LaLuO₃ and a bismuth borate.", "electronic_dielectric_constant": 4.0, "static_dielectric_constant": 16.8, "mean_born_charges_e": {"La": 4.13, "N": -2.58, "O": -2.23, "Si": 3.19, "Zr": 4.58}}, "run_times": ["r²SCAN+rVV10 relaxation, perturbation theory with a field and Allen–Feldman sums in our DFT code (98 atoms): 430 s on 16 vCPUs (AMD EPYC)."]}